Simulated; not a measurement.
{"material": "amorphous Ta₅₉Ga₂₉Hf₁₂ oxide", "family": "optical oxide films and glasses", "design": {"base": "Ta", "second": "Hf", "second_percent": 12, "third": "Ga", "third_percent": 29, "fourth": null, "fourth_percent": 0}, "nominal_atomic_percent": {"Ga": 9.21, "Hf": 3.81, "O": 68.25, "Ta": 18.73}, "method": "One cell of this glass, which learned potentials quenched from the melt and DFT then relaxed. One cell's values scatter about the glass's. Springs kept the hot anions from pairing. So fast a quench leaves more disorder than a real glass has, and the composition may really crystallise or unmix. VASP then calculated the cells in r²SCAN+rVV10 at one k-point, without spin. A cell counts as relaxed if no force is over 0.15 eV/Å. A learned potential proposes how the ions follow a strain or a field, and directions in which it slides are pinned. That can leave one cell's modulus a fifth too high. The moduli are Voigt's averages, an upper bound. Neighbours are counted within 1.32 times the cation's usual distance to its three nearest anions, and their means are over the cations. The mean bond length averages each kind of bond's median. The formation energy is from the elements' crystals and molecules, whose runs had their own cutoff and k-meshes, with no correction. The electrons' responses are plain r²SCAN's. The spectrum is of independent electrons on a finer mesh, with the empty bands raised by HSE06's shift. Tauc's line is fitted where α is 30,000 to 200,000 per cm, and no gap is given where it ends well below the cells' lowest transitions. The index is at 633 nm, from ε∞ in a finite field, with that spectrum's dispersion.", "check_against_measurements": {"summary": "Against measurements on dense films and bulk glasses of oxides and oxynitrides, this method's mean error, and its root-mean-square error in a change, were: density 1% low and 5% (45 cases); Young's modulus 18% low and 21% (29 cases); index 1% high and 3% (34 cases); dielectric constant κ 3% low and 37% (76 cases); Tauc gap 13% low and 23% (31 cases, and 1 with no value). Over amorphous materials of all sorts, they were 1% high and 2% for 50 bond lengths, and 1% high and 13% for 53 coordination numbers. No formation energy or thermal conductivity was compared.", "properties": {"density": {"bar": "met", "least_change_taken_as_resolved": "12%"}, "Young's modulus": {"bar": "missed, with an error in a change of 21% (23% among films), against a bar of 11% and 64% for predicting no change", "least_change_taken_as_resolved": "26%"}, "refractive index": {"bar": "missed, with an error in a change of 4.1% among films, against a bar of 3.5% and 19% for predicting no change", "least_change_taken_as_resolved": "7%"}, "dielectric constant κ": {"bar": "missed, with an error in a change of 37% (45% among films), against a bar of 15% and 90% for predicting no change", "least_change_taken_as_resolved": "57%"}, "Tauc gap": {"bar": "missed, with an error in a change of 23%, against a bar of 9% and 39% for predicting no change", "least_change_taken_as_resolved": "26%"}, "mean bond length": {"bar": "missed, with an error in a change of 2.7% among films, against a bar of 2% and 22% for predicting no change", "least_change_taken_as_resolved": "4%"}, "mean coordination number": {"bar": "missed, with an error in a change of 13% (15% among films), against a bar of 10% and 69% for predicting no change", "least_change_taken_as_resolved": "17%"}}}, "atoms_in_the_cell": {"Ga": 10, "Hf": 4, "O": 68, "Ta": 18}, "density_g_per_cm3": 7.105, "youngs_modulus_gpa": 92.257, "mean_coordination": 5.344, "mean_bond_length_angstrom": 1.965, "formation_energy_ev_per_atom": -2.815, "static_dielectric_constant": 14.911, "refractive_index": 2.001, "tauc_gap_ev": 4.996, "bulk_modulus_gpa": 68.959, "shear_modulus_gpa": 36.122, "electronic_dielectric_constant": 3.867, "hse06_gap_between_levels_at_gamma_ev": 4.888, "failures": [], "structure_from_the_learned_potential": {"cubic_cell_side_angstrom": 11.094, "positions_angstrom": {"Ga": [[7.267, 10.603, 0.007], [8.391, 0.779, 8.974], [7.784, 3.45, 8.228], [4.877, 2.844, 3.798], [0.019, 2.408, 5.097], [2.415, 8.674, 7.857], [8.017, 2.47, 0.446], [2.568, 3.369, 5.898], [10.963, 2.91, 8.184], [5.901, 10.708, 3.949]], "Hf": [[9.918, 4.492, 2.003], [10.7, 0.796, 0.29], [4.832, 1.135, 1.137], [2.962, 9.23, 2.671]], "O": [[7.05, 0.0, 5.306], [9.132, 6.552, 6.189], [8.256, 7.578, 9.36], [3.828, 4.42, 9.613], [3.671, 10.963, 2.107], [9.395, 10.649, 7.643], [5.55, 1.257, 3.25], [1.151, 3.845, 9.062], [5.484, 9.376, 7.204], [5.928, 4.228, 3.331], [3.123, 7.93, 6.283], [8.064, 1.735, 7.337], [2.054, 8.501, 1.042], [9.768, 10.356, 4.832], [2.965, 5.084, 7.014], [9.39, 1.915, 4.963], [9.544, 4.045, 7.636], [9.969, 10.942, 2.022], [9.195, 7.972, 3.749], [1.162, 1.058, 1.683], [7.097, 10.524, 9.201], [6.365, 6.448, 0.243], [0.002, 3.276, 3.262], [2.943, 2.389, 7.501], [3.663, 2.105, 10.666], [2.471, 4.56, 4.337], [6.853, 6.592, 2.787], [6.77, 7.782, 5.205], [1.826, 1.994, 4.618], [3.619, 2.704, 2.332], [0.89, 9.518, 7.352], [10.288, 1.598, 9.295], [11.029, 7.453, 10.253], [1.054, 9.577, 3.408], [9.014, 11.083, 10.684], [5.671, 3.539, 7.809], [4.188, 5.355, 1.497], [0.55, 3.822, 6.195], [7.314, 5.021, 9.085], [5.253, 10.598, 11.021], [5.421, 8.237, 9.63], [4.559, 9.47, 4.464], [2.665, 7.338, 3.504], [5.438, 3.38, 0.664], [0.308, 1.396, 6.992], [7.703, 8.83, 0.515], [9.866, 2.621, 0.832], [0.685, 6.417, 5.423], [9.16, 6.039, 0.625], [4.471, 3.355, 5.484], [7.667, 2.374, 9.761], [3.318, 10.018, 8.682], [4.569, 8.262, 1.757], [5.622, 6.5, 7.606], [6.756, 9.604, 2.768], [10.365, 8.394, 1.418], [9.059, 5.164, 3.643], [0.624, 10.773, 9.957], [2.564, 7.242, 8.922], [1.664, 3.651, 1.138], [5.089, 0.914, 8.592], [0.422, 6.101, 8.082], [7.866, 4.043, 1.4], [2.178, 5.692, 10.893], [0.333, 5.87, 1.876], [7.072, 5.003, 5.679], [6.944, 1.065, 1.009], [4.59, 6.246, 5.197]], "Ta": [[8.194, 6.631, 4.519], [5.444, 4.944, 6.396], [10.623, 5.51, 6.643], [5.056, 8.221, 5.866], [6.138, 4.894, 1.638], [8.704, 0.465, 5.905], [1.072, 7.025, 0.618], [9.306, 7.683, 11.05], [1.666, 2.479, 2.666], [4.265, 2.509, 8.742], [2.223, 5.414, 8.791], [10.331, 9.544, 3.158], [5.137, 10.034, 9.094], [3.397, 4.044, 0.446], [2.543, 6.312, 4.969], [6.615, 6.705, 9.372], [0.11, 10.969, 8.165], [6.346, 8.104, 1.755]]}}, "structure_relaxed_by_dft": {"cubic_cell_side_angstrom": 11.039, "positions_angstrom": {"Ga": [[7.234, 10.541, 0.045], [8.35, 0.754, 8.941], [7.726, 3.43, 8.195], [4.858, 2.847, 3.778], [11.018, 2.361, 5.076], [2.388, 8.65, 7.773], [8.014, 2.467, 0.473], [2.539, 3.339, 5.892], [10.908, 2.905, 8.121], [5.87, 10.649, 3.925]], "Hf": [[9.94, 4.467, 1.988], [10.678, 0.766, 0.288], [4.821, 1.156, 1.135], [2.976, 9.204, 2.693]], "O": [[6.997, 11.012, 5.315], [9.08, 6.576, 6.176], [8.21, 7.557, 9.253], [3.814, 4.421, 9.584], [3.653, 10.947, 2.135], [9.331, 10.56, 7.631], [5.543, 1.265, 3.228], [1.152, 3.82, 9.022], [5.437, 9.34, 7.194], [5.916, 4.225, 3.329], [3.085, 7.868, 6.205], [8.023, 1.729, 7.309], [2.094, 8.509, 1.021], [9.746, 10.302, 4.825], [2.978, 5.032, 6.984], [9.265, 1.917, 4.896], [9.476, 4.047, 7.6], [9.906, 10.868, 2.008], [9.143, 7.924, 3.704], [1.169, 1.025, 1.677], [7.04, 10.454, 9.167], [6.364, 6.418, 0.249], [11.03, 3.22, 3.271], [2.892, 2.315, 7.479], [3.588, 2.122, 10.645], [2.456, 4.486, 4.281], [6.845, 6.544, 2.774], [6.728, 7.754, 5.151], [1.82, 1.942, 4.623], [3.609, 2.709, 2.301], [0.862, 9.47, 7.233], [10.292, 1.572, 9.246], [11.031, 7.484, 10.151], [1.061, 9.521, 3.408], [8.975, 11.022, 10.635], [5.625, 3.517, 7.786], [4.174, 5.353, 1.494], [0.534, 3.795, 6.169], [7.252, 5.009, 9.03], [5.219, 10.536, 11.01], [5.358, 8.195, 9.633], [4.519, 9.412, 4.437], [2.633, 7.265, 3.418], [5.422, 3.363, 0.639], [0.189, 1.372, 6.883], [7.711, 8.766, 0.504], [9.87, 2.607, 0.813], [0.677, 6.371, 5.368], [9.212, 5.977, 0.54], [4.455, 3.325, 5.475], [7.651, 2.366, 9.731], [3.264, 10.018, 8.612], [4.568, 8.229, 1.771], [5.569, 6.523, 7.531], [6.772, 9.57, 2.749], [10.375, 8.32, 1.377], [9.069, 5.128, 3.646], [0.612, 10.644, 9.906], [2.59, 7.232, 8.854], [1.596, 3.661, 1.185], [5.065, 0.936, 8.635], [0.425, 6.091, 8.037], [7.871, 4.049, 1.42], [2.112, 5.674, 10.835], [0.376, 5.877, 1.959], [7.044, 4.997, 5.655], [6.919, 1.075, 1.024], [4.567, 6.196, 5.14]], "Ta": [[8.149, 6.57, 4.491], [5.399, 4.911, 6.363], [10.55, 5.496, 6.603], [5.035, 8.158, 5.859], [6.119, 4.868, 1.618], [8.656, 0.461, 5.884], [1.038, 7.067, 0.674], [9.295, 7.64, 10.912], [1.672, 2.44, 2.686], [4.204, 2.52, 8.73], [2.198, 5.416, 8.767], [10.28, 9.484, 3.157], [5.086, 9.996, 9.071], [3.33, 4.052, 0.47], [2.524, 6.255, 4.895], [6.558, 6.694, 9.311], [0.106, 10.897, 8.114], [6.344, 8.061, 1.74]]}}, "run_times": ["melt and quench on the learned potential PET-MAD-S 1.6 (with VASP's single points, to correct its pressure), 5 runs (98 to 101 atoms): 4,827 to 8,355 s each on 4 vCPUs (Intel Xeon).", "r²SCAN+rVV10 relaxation in VASP, 6 runs (98 to 101 atoms): 719 to 5,386 s each on 16 vCPUs (AMD EPYC, Intel Xeon).", "r²SCAN response to a field in VASP, 4 runs (98 to 101 atoms): 1,887 to 3,033 s each on 16 vCPUs (AMD EPYC, Intel Xeon).", "r²SCAN response to a field in VASP (again, by damped steps, as the Born charges had missed their sum rule) (101 atoms): 4,627 s on 16 vCPUs (AMD EPYC).", "r²SCAN+rVV10 force constants in VASP, 4 runs (98 to 101 atoms): 1,134 to 1,720 s each on 16 vCPUs (AMD EPYC, Intel Xeon).", "r²SCAN+rVV10 elastic constants in VASP, 6 runs (98 to 101 atoms): 1,831 to 3,025 s each on 16 vCPUs (AMD EPYC, Intel Xeon).", "HSE06 levels in VASP, 4 runs (98 to 101 atoms): 294 to 476 s each on 16 vCPUs (AMD EPYC, Intel Xeon).", "r²SCAN optical spectrum in VASP, 4 runs (98 to 101 atoms): 563 to 952 s each on 16 vCPUs (AMD EPYC, Intel Xeon).", "melt and quench on the learned potential PET-MAD-S 1.6 (100 atoms): 7,880 s on 4 vCPUs (AMD EPYC)."]}